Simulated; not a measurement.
{"formula": "Pd2Au6Sn", "space_group": "P4_2/mnm", "property": "plasma frequency and Fermi velocity", "method": {"name": "r²SCAN", "program": "The DFT code and BoltzTraP2 26.3.1", "known_error": "In our tests on 28 metals, its plasma frequencies missed the measured ones by 13% in the median and were mostly too high, most of all in the magnets Fe and FeSn, at 1.7 and 2.6 times the measured."}, "notes": ["BoltzTraP2 interpolated the bands from 2904 irreducible k-points. The sums over the Fermi surface are at 300 K, without spin–orbit coupling. The plasma frequency is Drude's, unscreened. All electrons are taken to have one mean free path λ, which isn't calculated. Correlations that make electrons heavier are left out."], "structure": {"cell": {"a": 8.672, "c": 4.153}, "sites": [["Pd", "4f", 0.3605, 0.3605, 0], ["Au", "4g", 0.3093, 0.6907, 0], ["Au", "8i", 0.0168, 0.3336, 0], ["Sn", "2a", 0, 0, 0]], "relaxed_in": "r²SCAN", "starting_structure": "a calculated one from the Alexandria database"}, "values": {"plasma_frequency_eV": 5.35, "rms_fermi_velocity_1e5_m_per_s": 7.43, "resistivity_times_mean_free_path_1e-16_ohm_m2": 14.0, "lowest_plasma_frequency_eV": 4.76, "highest_plasma_frequency_eV": 6.37, "resistivity_times_mean_free_path_along_best_axis_1e-16_ohm_m2": 10.9, "resistivity_times_mean_free_path_along_worst_axis_1e-16_ohm_m2": 16.4}, "ground_state": {"method": "r²SCAN", "program": "dft", "energy_above_hull_meV_per_atom": 32, "magnetic_order": "none"}, "notes_on_the_results": {"notes": ["The plasma frequency is 4.76 eV in the ab plane and 6.37 along c, with a root mean square of 5.35. On their own k-mesh, these sums have 0.34 states per eV and atom at the Fermi level.", "The resistivity times λ is 16.4 × 10⁻¹⁶ Ω m² in the ab plane and 10.9 along c, with a harmonic mean of 14.0."]}, "run_times": {"this_property": ["r²SCAN single point with band energies, 16 runs (18 atoms, 160 k-points): from 15 s (bands at 36 k-points) to 97 s (bands at 320 k-points) on 16 vCPUs, summing to 15 min.", "BoltzTraP2, band interpolation and Boltzmann transport, 6 runs (18 atoms, 8 bands): from 4 s (36 irreducible k-points) to 62 s (2,904 irreducible k-points) on 4 vCPUs (AMD EPYC), summing to 97 s.", "Together these used 4.0 vCPU-hours."]}}